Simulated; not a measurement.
{"formula": "LuBiO3", "space_group": "C2/c", "property": "Bader charges", "method": {"name": "r²SCAN, with Bader's analysis of the density", "program": "our DFT code", "known_error": "In our tests on over 100 crystals, our DFT code's and VASP's mean charges of an element differed by 0.01 e in the median, and by about 0.3 e at most, in perchlorates, where our DFT code's match a calculation with all the electrons."}, "notes": ["A Bader charge is not an oxidation state: in a salt it's usually smaller, and in an alloy it also counts how the atoms share the space.", "Our own script averages the atoms' charges, and gives any maximum of the density on a bond between two like atoms of a non-metal or metalloid to those atoms.", "The values leave out spin–orbit coupling.", "The remaining notes are on the crystal's structure and ground state.", "With spin–orbit coupling a gap in r²SCAN is usually too narrow, so it needn't be nearer the real one than the gap without."], "structure": {"cell": {"a": 10.25, "b": 6.096, "c": 10.459, "beta": 108.45}, "sites": [["Lu", "4c", 0.25, 0.25, 0], ["Lu", "4e", 0, 0.2497, 0.25], ["Bi", "8f", 0.1362, 0.1689, 0.6347], ["O", "8f", 0.0774, 0.1713, 0.0792], ["O", "8f", 0.1489, 0.0356, 0.8274], ["O", "8f", 0.1673, 0.4593, 0.368]], "relaxed_in": "r²SCAN", "starting_structure": "a calculated one from the Alexandria database"}, "values": {"mean_charges_e": {"Lu": 2.21, "Bi": 1.83, "O": -1.35}, "mean_basin_volumes_Å3": {"Lu": 12.1, "Bi": 21.1, "O": 14.8}}, "ground_state": {"method": "r²SCAN", "program": "our DFT code", "energy_above_hull_meV_per_atom": 31, "magnetic_order": "none"}, "notes_on_the_results": {"notes": ["The remaining notes are on the crystal's structure and ground state.", "The crystal's relaxation began in space group Cc with 20 atoms in the primitive cell, and ended within 0.03 Å of the higher symmetry of space group C2/c.", "Without spin–orbit coupling, a wide gap in r²SCAN of an oxide of Bi is typically within about 10% of the measured edge of absorption."]}, "run_times": {"this_property": ["Our DFT code, r²SCAN single point with Bader charges (20 atoms, 120 k-points): 24 s on 16 vCPUs (AMD EPYC)."]}}